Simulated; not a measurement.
{"formula": "YZnNpO6", "space_group": "P-31c", "property": "electric field gradients and quadrupole couplings", "method": {"name": "r²SCAN", "program": "dft", "known_error": "In our tests on 74 crystals, 83 quadrupole couplings of various elements lay typically 10% from the measured ones, and within 25% four times in five, though small ones can be far off."}, "notes": ["The gradients are for atoms at rest. Vzz is the tensor's principal value of largest size. A coupling is the size of eQVzz/h, for the isotope's tabulated quadrupole moment Q (Stone, IAEA, INDC(NDS)-0833, 2021). The gradients are calculated with harder PAW data than usual, which can change the gradients at elements other than Np by about a tenth.", "Spin–orbit coupling is left out, which can move the gradients at and beside Np. In our tests it moved some heavy elements' by next to nothing, and Bi's in Bi₂Se₃ by over half.", "The remaining notes are on the crystal's structure and ground state.", "Where empty 5f levels set the gap, that in r²SCAN can be far narrower than a hybrid functional's, and we haven't tested it against measurement.", "With spin–orbit coupling a gap in r²SCAN is usually too narrow, so it needn't be nearer the real one than the gap without."], "values": {"sites": {"Y": {"Vzz_1e21_V_per_m2": -1.84, "asymmetry": 0.0}, "Zn": {"Vzz_1e21_V_per_m2": 1.5, "asymmetry": 0.0, "isotope": "67Zn", "quadrupole_coupling_size_MHz": 4.43, "highest_NQR_line_MHz": 1.33}, "Np": {"Vzz_1e21_V_per_m2": 6.91, "asymmetry": 0.0, "Vzz_axis": "along c"}, "O": {"Vzz_1e21_V_per_m2": -3.22, "asymmetry": 0.6, "isotope": "17O", "quadrupole_coupling_size_MHz": 1.99, "highest_NQR_line_MHz": 0.562}}}, "structure": {"cell": {"a": 5.301, "c": 9.853}, "sites": [["Y", "2b", 0, 0, 0], ["Zn", "2c", "1/3", "2/3", 0.25], ["Np", "2d", "2/3", "1/3", 0.25], ["O", "12i", 0.0128, 0.355, 0.6365]], "relaxed_in": "r²SCAN", "starting_structure": "a calculated one from the Alexandria database"}, "ground_state": {"method": "r²SCAN", "program": "dft", "energy_above_hull_meV_per_atom": 68, "magnetic_order": "none"}, "run_times": {"this_property": ["r²SCAN single point with electric field gradients (18 atoms, 196 k-points, 800 eV cutoff): 66 s on 4 vCPUs (Intel Xeon)."]}}